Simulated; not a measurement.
{"formula": "Ca12Au6Al", "space_group": "Im-3", "property": "relaxed structure and formation energy", "method": {"name": "r²SCAN", "program": "dft", "known_error": "On alloys and other crystals with few anions or none in our tests, it missed measured formation enthalpies by 0.05 eV per atom and volumes by 1.5% on average. Its competing phases and elements may have used any of our builds. Put on one zero, their energies agreed within 0.13 meV per atom in nine of ten, but about one magnetic run in fifty ended in another state."}, "notes": ["The values with spin–orbit coupling rest on a further run, with no atom moved. All the others leave it out.", "The hull is built from a list of measured and predicted phases of these elements, in the same method. Most of those were relaxed by a learned potential and then loosely by DFT, which in a few left the potential's cell as it was.", "In our tests the cohesive energies of 22 transition metals missed by 0.4 eV per atom on average, and a compound carries its elements' errors in proportion.", "The states at the Fermi level are averaged over about 0.1 eV.", "The formation energy is relative to fcc Ca, fcc Au and fcc Al.", "Our list of phases has no other structure of this formula, so none was compared."], "structure": {"cell": {"a": 10.401}, "sites": [["Ca", "24g", 0, 0.1777, 0.2965], ["Au", "12e", 0.1339, 0, 0.5], ["Al", "2a", 0, 0, 0]], "relaxed_in": "r²SCAN", "before_relaxation": {"source": "a guess, made by putting other elements into a known structure and scaling its cell", "space_group": "Im-3", "cell": {"a": 10.402}, "sites": [["Ca", "24g", 0, 0.1828, 0.2957], ["Au", "12e", 0.1183, 0, 0.5], ["Al", "2a", 0, 0, 0]]}}, "values": {"formation_energy_eV_per_atom": -0.554, "energy_above_hull_meV_per_atom": 84, "cohesive_energy_eV_per_atom": 3.14, "band_gap_eV": 0.0, "states_at_fermi_level_per_eV_per_atom": 0.75, "unenhanced_sommerfeld_coefficient_mJ_per_K2_per_mol_of_atoms": 1.76, "density_g_per_cm3": 4.99, "volume_Å3_per_atom": 29.61, "magnetic_order": "none", "formation_energy_with_spin_orbit_eV_per_atom": -0.559, "band_gap_with_spin_orbit_eV": 0.0, "states_at_fermi_level_with_spin_orbit_per_eV_per_atom": 0.65, "dimensions_of_bonding": 3, "is_polar": false, "nearest_neighbours_Å": {"Au–Au": 2.79, "Ca–Au": 2.88, "Ca–Al": 3.6}, "neighbours": {"Ca": "3 Au (1 at 2.88 and 2 at 3.14 Å), 1 Al at 3.60 Å and 5 Ca (1 at 3.70 and 4 at 3.80 Å) [1 more Au at 3.75 Å]", "Au": "1 Au at 2.79 Å and 6 Ca (2 at 2.88 and 4 at 3.14 Å)", "Al": "12 Ca at 3.60 Å [icosahedron]"}, "lowest_mixture_of_other_formulas": [{"formula": "Ca5Au3", "space_group": "I4/mcm", "share_of_atoms": 0.59, "formation_energy_eV_per_atom": -0.71, "structure_is_from": "the Materials Project"}, {"formula": "Ca5Au2", "space_group": "C2/c", "share_of_atoms": 0.332, "formation_energy_eV_per_atom": -0.573, "structure_is_from": "the Materials Project"}, {"formula": "CaAl2", "space_group": "Fd-3m", "share_of_atoms": 0.079, "formation_energy_eV_per_atom": -0.363, "structure_is_from": "the Materials Project"}], "energy_above_that_mixture_meV_per_atom": 84}, "notes_on_the_results": {"notes": ["DFT reaches this structure both by itself and after a learned potential has taken the relaxation's first steps. No distortion of lower symmetry was looked for, except any that an order of spins or orbitals brings, so the crystal may be unstable against one.", "No lower state came from starting with parallel spins."]}, "run_times": {"relaxation_and_ground_state": ["The learned potential PET-MAD, first guess at the structure, which DFT may not use (19 atoms): 11 s on 4 vCPUs (Intel Xeon).", "r²SCAN single point, 5 runs (19 atoms): from 20 s (4×4×4 k-mesh, light settings) to 87 s (3×3×3 k-mesh, spin-polarised) on 4 vCPUs (Intel Xeon), summing to 4.5 min.", "r²SCAN relaxation, 2 runs (19 atoms): 10 s (5×5×5 k-mesh, 5 steps) and 21 s (6×6×6 k-mesh, 2 steps) on 16 vCPUs.", "r²SCAN relaxation, 2 runs (19 atoms, 3×3×3 k-mesh): 22 s (4 steps) and 28 s (3 steps) on 4 vCPUs (Intel Xeon).", "r²SCAN single point with band energies (19 atoms, 5×5×5 k-mesh, bands at 35 k-points): 13 s on 16 vCPUs (AMD EPYC).", "r²SCAN single point with density of states (19 atoms, 32 k-points, 256-point k-mesh for the density of states): 13 s on 16 vCPUs (Intel Xeon).", "r²SCAN+SOC single point with density of states (19 atoms, 32 k-points, 256-point k-mesh for the density of states): 27 s on 16 vCPUs (AMD EPYC).", "Together these used 44 vCPU-minutes."]}}